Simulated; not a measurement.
{"formula": "SrTeSe2", "space_group": "Pm", "property": "spin–orbit splittings at the band edges", "method": {"name": "r²SCAN with spin–orbit coupling", "program": "dft", "known_error": "In our tests on 11 semiconductors with no atom heavier than tellurium, r²SCAN's split-off energies were typically 5% under the measured ones (in Carrier and Wei, arXiv:cond-mat/0403409), while its gaps are usually too narrow, and its spin splittings have had only one test against measurement (Sakano et al., arXiv:1205.3005)."}, "notes": ["The bands, and so the gap, were made self-consistent with spin–orbit coupling, with no atom moved.", "Coordinates of k are in the reciprocal axes of the conventional cell.", "The remaining notes are on the crystal's structure and ground state.", "Without spin–orbit coupling, a narrow gap in r²SCAN+rVV10 of a compound of Sb, Te, Hg or Tl can be too wide as well as too narrow.", "With spin–orbit coupling a gap in r²SCAN+rVV10 is usually too narrow, so it needn't be nearer the real one than the gap without."], "structure": {"cell": {"a": 4.434, "b": 7.746, "c": 7.077, "beta": 92.34}, "sites": [["Sr", "1a", 0, 0, 0], ["Sr", "1b", 0.0126, 0.5, 0.3013], ["Te", "1a", 0.2559, 0, 0.4734], ["Te", "1b", 0.3258, 0.5, 0.8731], ["Se", "2c", -0.0094, 0.25, 0.6492], ["Se", "2c", 0.5133, 0.2546, 0.1405]], "relaxed_in": "r²SCAN+rVV10", "starting_structure": "a calculated one from the Alexandria database"}, "values": {"r²SCAN_gap_without_the_coupling_eV": 0.61, "r²SCAN_gap_with_the_coupling_eV": 0.48, "valence_top_at": "near k = (0.38, 0, −0.21)", "conduction_bottom_at": "near k = (0.18, 0, 0.04)", "valence_spin_splitting_meV": 130, "conduction_spin_splitting_meV": 120}, "ground_state": {"method": "r²SCAN+rVV10", "program": "dft", "energy_above_hull_meV_per_atom": 56, "magnetic_order": "none"}, "notes_on_the_results": {"notes": ["Without the coupling, neither edge is a threefold level that lies clear of the other bands, so no split-off energy is given.", "Spins at the valence edge: the band's two branches lie 130 meV apart, with their spins along [0 1 0]. The edge is a valley away from the k-points at which time reversal makes them meet, so it has no linear coefficient. Of such points the band comes nearest to the edge at the zone-boundary point k = (0, 0, 0.5), 333 meV lower, near which its branches part by 2αk, with α of 0.28 eV Å along [0 1 0], 0.15 along [1 0 −1], and next to nothing at right angles to both.", "Spins at the conduction edge: the band's two branches lie 116 meV apart, with their spins along [0 1 0]. The edge is a valley away from the k-points at which time reversal makes them meet, so it has no linear coefficient. Of such points the band comes nearest to the edge at Γ, 156 meV higher, near which its branches part by 2αk, with α of 0.34 eV Å roughly along [2 0 1], 0.13 along [0 1 0], and next to nothing at right angles to both."]}, "run_times": {"this_property": ["r²SCAN single point, 2 runs (8 atoms): 14 s (45 k-points) and 21 s (168 k-points) on 4 vCPUs (AMD EPYC).", "r²SCAN single point with band energies (8 atoms, 90 k-points, bands at 176 k-points): 17 s on 16 vCPUs (AMD EPYC).", "r²SCAN single point with band energies, 2 runs (8 atoms, 90 k-points): 19 s (bands at 20 k-points) and 25 s (bands at 30 k-points) on 4 vCPUs (AMD EPYC).", "r²SCAN+SOC single point with band energies (8 atoms, 60 k-points, with a search for the band edges over many further k-points): 55 s on 16 vCPUs (AMD EPYC).", "Together these used 24 vCPU-minutes."]}}